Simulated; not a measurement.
{"formula": "Rh6Ir2Zn", "space_group": "C2/m", "property": "orbital make-up of the electronic states", "method": {"name": "r²SCAN, with Löwdin's projections of the states", "program": "our DFT code", "known_error": "In our tests on 61 crystals, our DFT code and VASP agreed within 0.05 eV on a centre and 1 point on a share nine times in ten, but another choice of orbitals often changes a share by 10 to 60% of itself, and typically moves a centre by 0.1 eV, or by 0.3 for an early metal's d and 0.7 for a metal's p."}, "notes": ["Our DFT code projects the states on free atoms' orbitals, made orthogonal by Löwdin's method, and our own script averages over energy, so counts and shares are approximate.", "A shell's centre is the mean energy of the middle 80% of its filled states, over all its element's atoms, and its marks are the means around their 10% and 90% points. Its count includes its share of the bonds, so a formally empty shell has one too.", "In our tests against measurement (in arXiv:1505.05245 and arXiv:2007.11150), r²SCAN put the d states of Zn and Cd 1.6 to 3.2 eV too high.", "Energies are from the Fermi level, and states are counted down to −12 eV, or −17 for Zn 3d. A shell may have gaps between its marks, so its centre is a mean and needn't be a level. Weight in a distant band can pull a mark far out, and the centre too.", "Densities of states are of both spins, and are converged to about 5%, except beside narrow peaks and in dips. Those at the Fermi level are averaged over about 0.1 eV, so beside a steep edge they take in its tail.", "The rest of the states lies in shells that aren't named, such as most elements' outer s, or in no orbital, as between the atoms. Most metals' empty p shells aren't projected on, so their neighbours' counts and shares take in part of that weight.", "These states are calculated without spin–orbit coupling, which would split Ir 5d."], "values": {"filled_shells": {"Rh 4d": {"electrons_per_atom": 8.2, "centre_eV": -3.1, "lower_mark_eV": -5.7, "upper_mark_eV": -0.7}, "Ir 5d": {"electrons_per_atom": 7.9, "centre_eV": -3.52, "lower_mark_eV": -5.9, "upper_mark_eV": -0.8}, "Zn 3d": {"electrons_per_atom": 10.0, "centre_eV": -7.33, "lower_mark_eV": -7.5, "upper_mark_eV": -6.1}}, "states_at_the_fermi_level_per_eV_per_atom": 1.19, "mean_states_per_eV_per_atom_in_ranges_from_the_fermi_level": {"−1.5 to 0 eV": 1.15, "−0.3 to 0 eV": 1.04, "0 to 0.3 eV": 1.17, "0 to 1.5 eV": 0.91}, "shares_at_the_fermi_level_percent": {"Rh 4d": 70, "Ir 5d": 24, "the rest": 6}, "states_at_the_fermi_level_per_eV_per_atom_of_its_element": {"Rh 4d": 1.24, "Ir 5d": 1.26, "Zn 3d": 0.033}}, "structure": {"cell": {"a": 8.493, "b": 3.806, "c": 8.076, "beta": 108.06}, "sites": [["Rh", "4i", 0.0016, 0, 0.3305], ["Rh", "4i", 0.3335, 0, 0.4444], ["Rh", "4i", 0.3344, 0, 0.1083], ["Ir", "4i", 0.3272, 0, 0.7739], ["Zn", "2a", 0, 0, 0]], "relaxed_in": "r²SCAN", "starting_structure": "a calculated one from the Alexandria database"}, "ground_state": {"method": "r²SCAN", "program": "our DFT code", "energy_above_hull_meV_per_atom": 52, "magnetic_order": "none"}, "notes_on_the_results": {"notes": ["Within 1.5 eV of the Fermi level the density of states, per eV and atom and averaged over about 0.1 eV, is highest (1.39) at +0.50 eV. Within 1.5 eV of the Fermi level it is lowest (0.25) at the upper end of that range."]}, "run_times": {"this_property": ["Our DFT code, r²SCAN single point with density of states (9 atoms, 500 k-points, 3,249-point k-mesh for the density of states): 39 s on 16 vCPUs (AMD EPYC)."]}}